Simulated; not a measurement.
{"formula": "MgAu2Zn4", "space_group": "R-3m", "property": "relaxed structure and formation energy", "method": {"name": "r²SCAN", "program": "our DFT code", "known_error": "On alloys and other crystals with few anions or none in our tests, it missed measured formation enthalpies by 0.05 eV per atom and volumes by 1.5% on average. Its competing phases and elements may have used any of our builds. Put on one zero, their energies agreed within 0.13 meV per atom in nine of ten, but about one magnetic run in fifty ended in another state."}, "notes": ["A learned potential took the relaxation's first steps, and DFT finished it. No distortion of lower symmetry was looked for, except any that an order of spins or orbitals brings, so the crystal may be unstable against one.", "The values with spin–orbit coupling rest on a further run, with no atom moved. All the others leave it out. In our tests on six compounds, our DFT code and VASP differed by 0.01 eV per atom on average in the coupling's effect on the formation energy.", "The hull is built from a list of measured and predicted phases of these elements, in the same method. Most of those were relaxed by a learned potential and then loosely by DFT, which in a few left the potential's cell as it was.", "In our tests the cohesive energies of 22 transition metals missed by 0.4 eV per atom on average, and a compound carries its elements' errors in proportion.", "The states at the Fermi level are averaged over about 0.1 eV.", "A label such as Zn1 counts that element's sites, in the structure's order.", "The formation energy is relative to hcp Mg, fcc Au and hcp Zn.", "Our list of phases has no other structure of this formula, so none was compared."], "structure": {"cell": {"a": 4.414, "c": 20.626}, "sites": [["Mg", "3a", 0, 0, 0], ["Au", "6c", 0, 0, 0.2572], ["Zn", "6c", 0, 0, 0.1324], ["Zn", "6c", 0, 0, 0.3977]], "relaxed_in": "r²SCAN", "before_relaxation": {"source": "a calculated one from the Alexandria database", "space_group": "R-3m", "cell": {"a": 4.469, "c": 20.922}, "sites": [["Mg", "3a", 0, 0, 0], ["Au", "6c", 0, 0, 0.2577], ["Zn", "6c", 0, 0, 0.1325], ["Zn", "6c", 0, 0, 0.3987]]}}, "values": {"formation_energy_eV_per_atom": -0.254, "energy_above_hull_meV_per_atom": 29, "cohesive_energy_eV_per_atom": 2.32, "band_gap_eV": 0.0, "states_at_fermi_level_per_eV_per_atom": 0.26, "unenhanced_sommerfeld_coefficient_mJ_per_K2_per_mol_of_atoms": 0.6, "density_g_per_cm3": 9.73, "volume_Å3_per_atom": 16.57, "magnetic_order": "none", "formation_energy_with_spin_orbit_eV_per_atom": -0.272, "band_gap_with_spin_orbit_eV": 0.0, "states_at_fermi_level_with_spin_orbit_per_eV_per_atom": 0.26, "dimensions_of_bonding": 3, "is_polar": false, "nearest_neighbours_Å": {"Au–Zn": 2.56, "Mg–Zn": 2.73}, "neighbours": {"Mg": "8 Zn (2 at 2.73 and 6 at 2.87 Å) and 6 Au at 2.99 Å", "Au": "8 Zn at 2.56 to 2.90 Å and 3 Mg at 2.99 Å", "Zn1": "4 Au (1 at 2.57 and 3 at 2.80 Å), 1 Mg at 2.73 Å and 6 Zn at 2.91 Å", "Zn2": "4 Au (3 at 2.56 and 1 at 2.90 Å), 3 Mg at 2.87 Å and 3 Zn at 2.91 Å"}, "lowest_mixture_of_other_formulas": [{"formula": "AuZn3", "space_group": "Pm-3n", "share_of_atoms": 0.571, "formation_energy_eV_per_atom": -0.18, "structure_is_from": "the Materials Project"}, {"formula": "MgAuZn", "space_group": "Cmcm", "share_of_atoms": 0.429, "formation_energy_eV_per_atom": -0.421, "structure_is_from": "Alexandria"}], "energy_above_that_mixture_meV_per_atom": 29}, "notes_on_the_results": {"notes": ["No lower state came from starting with parallel spins."]}, "run_times": {"relaxation_and_ground_state": ["The learned potential PET-MAD, first guess at the structure, which DFT may not use (7 atoms): 14 s on 4 vCPUs (AMD EPYC).", "Our DFT code, r²SCAN single point, 5 runs (7 atoms): from 7 s (256 k-points, light settings) to 14 s (864 k-points) on 4 vCPUs (AMD EPYC), summing to 48 s.", "Our DFT code, r²SCAN relaxation (7 atoms, 392 k-points, 7 steps): 19 s on 4 vCPUs (AMD EPYC).", "Our DFT code, r²SCAN relaxation (7 atoms, 864 k-points, 5 steps): 7 s on 16 vCPUs (Intel Xeon).", "Our DFT code, r²SCAN single point with band energies (7 atoms, 392 k-points, bands at 213 k-points): 23 s on 4 vCPUs (AMD EPYC).", "Our DFT code, r²SCAN single point with density of states (7 atoms, 196 k-points, 1,568-point k-mesh for the density of states): 10 s on 4 vCPUs (AMD EPYC).", "Our DFT code, r²SCAN+SOC single point with density of states (7 atoms, 196 k-points, 1,568-point k-mesh for the density of states): 19 s on 16 vCPUs (AMD EPYC).", "Together these used 15 vCPU-minutes."]}}